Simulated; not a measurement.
{"formula": "CuAl", "space_group": "C2/m", "property": "phonon-limited electrical resistivity", "method": {"name": "Harmonic phonons and their coupling to the electrons by linear response in r²SCAN, without spin–orbit coupling, and then the Boltzmann equation, whose result our own script scales to the converged plasma energy", "program": "dft", "known_error": "In our tests it gave 0.35 to 1.6 times the measured resistivities of 37 compounds, and typically 0.85 times."}, "notes": ["The mesh of phonons stands for a supercell 12 Å wide. The electrons' smearing of 0.4 eV, with which the phonons were calculated, can hide a weak charge-density wave.", "The resistivity that is given without an axis is the inverse of the conductivity's mean over directions, the mean free path is a mean too, and the plasma energy a root mean square.", "In our tests on 20 superconductors, λ in r²SCAN was typically 1.5 times the value inferred from experiment."], "values": {"resistivity_300K_microohm_cm": 4.8, "principal_resistivity_300K_microohm_cm": [4.1, 4.5, 6.2], "directions_of_principal_resistivity": ["along b", "at 8° to c", "at 43° to a"], "resistivity_rise_300K_percent_per_K": 0.39, "resistivity_77K_microohm_cm": 0.56, "resistivity_of_8nm_wire_along_best_of_three_axes_300K_microohm_cm": 17, "current_weighted_mean_free_path_300K_nm": 27, "drude_lifetime_300K_fs": 22, "electronic_thermal_conductivity_by_wiedemann_franz_300K_W_per_m_K": 150, "plasma_energy_eV": 6.8, "principal_plasma_energy_eV": [5.9, 7.2, 7.2], "directions_of_principal_plasma_energy": ["at 47° to a", "at 12° to c", "along b"], "root_mean_square_fermi_speed_1e6_m_per_s": 1.12, "states_of_both_spins_at_fermi_level_per_eV_per_atom": 0.19, "electron_phonon_coupling_lambda": 0.2, "transport_electron_phonon_coupling": 0.2, "phonon_energy_below_which_half_of_the_transport_coupling_lies_meV": 21, "phonon_energy_below_which_half_of_the_resistivity_at_77K_lies_meV": 17}, "measured": ["The measured resistivity is 8.7 μΩ cm, at an unstated temperature (quoted by Soulié et al., arXiv:2405.02046, 2024).", "A measured resistivity includes scattering by defects, and in a magnet by spins.", "Measured: resistivity 8.7 μΩ cm (295 K)."], "structure": {"cell": {"a": 11.989, "b": 4.064, "c": 6.859, "beta": 124.98}, "sites": [["Cu", "2a", 0, 0, 0], ["Cu", "4i", 0.1088, 0, 0.4455], ["Cu", "4i", 0.2579, 0, 0.2753], ["Al", "2d", 0, 0.5, 0.5], ["Al", "4i", 0.1557, 0, 0.8499], ["Al", "4i", 0.3773, 0, 0.7591]], "relaxed_in": "r²SCAN", "starting_structure": "a measured one from the Crystallography Open Database"}, "ground_state": {"method": "r²SCAN", "program": "dft", "energy_above_hull_meV_per_atom": 0, "magnetic_order": "none"}, "notes_on_the_results": {"notes": ["In μΩ cm, the resistivity is 1207 times the transport coupling, λ_tr, over the square of the plasma energy in eV, times 0.92 for how fully 300 K excites the phonons, and times 0.99 for the rest: the current favours the states that scatter least, and the bands change within kT of the Fermi level. The rise with temperature and the value at 77 K are by Ziman's formula, which at 77 K lay 10 to 80% above the full Boltzmann equation in our tests.", "The wire is a square one along b, the best of three directions at right angles, whose walls scatter every electron diffusely. Wires in other directions may differ: in our two tests on cubic metals, they gave up to 7% more in NiAl, and about twice as much in ReO₃.", "The mean free path isn't scaled to the converged plasma energy, and its convergence with the mesh for the Fermi surface wasn't checked. With an eighth of the points on the mesh for the Fermi surface, the resistivity comes out 1% higher, and the wire's differs by 4%. The full mesh's density of states is within 3% of the converged one. The phonons' own mesh wasn't refined. The phonons were calculated directly at only some of the wavevectors that would double the primitive cell, so an instability there could be missed. They are only interpolated at q = (0.5, 0.5, 0), q = (0.5, 0.5, −0.5), q = (1, 0, 0), q = (1, 0, −0.5) and q = (1.5, 0.5, −0.5) in the reciprocal axes of the cell that is given."]}, "run_times": {"this_property": ["r²SCAN single point, 2 runs (10 atoms): 3 s (72 k-points) and 28 s (672 k-points) on 4 vCPUs.", "r²SCAN relaxation (10 atoms, 288 k-points, 4 steps): 30 s on 4 vCPUs (Intel Xeon Platinum 8259CL).", "r²SCAN DFPT electron–phonon coupling with its ground state, Boltzmann resistivity and Eliashberg equations (10 atoms, 324 k-points, 12-point q-mesh, 6,144-point fine k- and q-mesh): 6.2 h on 60 vCPUs (Intel Xeon).", "Together these used 374 vCPU-hours."]}}